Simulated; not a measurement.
{"formula": "EuMgGa3", "space_group": "I-4m2", "property": "electric field gradients and quadrupole couplings", "method": {"name": "r²SCAN", "program": "dft", "known_error": "In our tests on 74 crystals, none a known magnet or with a U, 83 quadrupole couplings lay typically 10% from the measured ones, but small ones can be far off, and in four salts with nearly degenerate d orbitals Fe's Mössbauer splittings were mostly 1.6 to 3 times too large."}, "notes": ["The gradients are for atoms at rest. Vzz is the tensor's principal value of largest size. A coupling is the size of eQVzz/h, for the isotope's tabulated quadrupole moment Q (Stone, IAEA, INDC(NDS)-0833, 2021). A site's number counts its element's sites in the structure's order.", "Spin–orbit coupling is left out, which can move the gradients at and beside Eu. In our tests it moved some heavy elements' by next to nothing, and Bi's in Bi₂Se₃ by over half.", "We haven't compared a gradient at Eu with measurement, so the known error doesn't cover it.", "The gradients are those of the magnetic state, whose order, uneven filling of the orbitals or slight distortion can give a site a gradient or an asymmetry that the structure's symmetry forbids. Where it makes a site's atoms differ, the largest is given. An NQR line leaves out the hyperfine field of that order, which would split it.", "The remaining notes are on the crystal's structure and ground state.", "r²SCAN puts Eu's filled 4f levels too high, which narrows the gap of a compound of divalent Eu or closes it, and its volume can be 5% too small.", "r²SCAN can choose the wrong magnetic order in a metal."], "caution": "Some of these results are doubtful; see the notes after them.", "values": {"sites": {"Eu": {"Vzz_1e21_V_per_m2": 6.76, "asymmetry": 0.0, "isotope": "151Eu", "quadrupole_coupling_size_MHz": 148, "highest_NQR_line_MHz": 44.3}, "Mg": {"Vzz_1e21_V_per_m2": -1.41, "asymmetry": 0.0, "isotope": "25Mg", "quadrupole_coupling_size_MHz": 6.78, "highest_NQR_line_MHz": 2.03}, "Ga1": {"Vzz_1e21_V_per_m2": -1.72, "asymmetry": 0.0, "Vzz_axis": "along c", "isotope": "69Ga", "quadrupole_coupling_size_MHz": 7.11, "highest_NQR_line_MHz": 3.55}, "Ga2": {"Vzz_1e21_V_per_m2": -3.44, "asymmetry": 0.86, "Vzz_axis": "at right angles to c", "isotope": "69Ga", "quadrupole_coupling_size_MHz": 14.2, "highest_NQR_line_MHz": 7.94}}}, "structure": {"cell": {"a": 4.306, "c": 11.328}, "sites": [["Eu", "2a", 0, 0, 0], ["Mg", "2c", 0, 0.5, 0.25], ["Ga", "2d", 0, 0.5, 0.75], ["Ga", "4e", 0, 0, 0.3905]], "relaxed_in": "r²SCAN", "starting_structure": "a calculated one from the Materials Project"}, "ground_state": {"method": "r²SCAN", "program": "dft", "energy_above_hull_meV_per_atom": 0, "magnetic_order": "ferromagnetic", "kind_of_order_is_decided_in_this_method": false}, "notes_on_the_results": {"notes": ["By Löwdin's projections, Ga1's p orbital along the axis of Vzz holds 0.77 electrons, and the two across it 0.80 each on average; Ga2's p orbital along the axis of Vzz holds 1.00 electrons, and the two across it 0.77 each on average. These counts move charge from anions to cations, so they compare only between sites with like neighbours, and to about 0.03 electron. In our tests such counts followed large changes of a gradient, but not always those of about 10%.", "At Eu and Mg, a coarser mesh of k-points may change the gradient by up to a quarter, or by 0.04 × 10²¹ V/m² where it is small.", "Where the asymmetry is near 1, Vzz's sign and axis say little.", "The remaining notes are on the crystal's structure and ground state.", "The magnetic order is undecided, since the lowest states are too close to rank with confidence."]}, "run_times": {"this_property": ["r²SCAN single point with electric field gradients, 2 runs (5 atoms, spin-polarised): 56 s (1,944 k-points) and 63 s (4,000 k-points) on 16 vCPUs (Intel Xeon).", "r²SCAN single point (5 atoms, 1,024 k-points, spin-polarised): 81 s on 4 vCPUs (Intel Xeon).", "Together these used 37 vCPU-minutes."]}}